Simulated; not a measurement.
{"formula": "ScInSe2", "space_group": "R3m", "property": "point defect", "of": {"defect": "In on Se's site", "site": ["Se", "3a", 0, 0, 0.6007]}, "method": {"name": "r²SCAN+rVV10 supercell at one k-point, searched from several starting structures in PBEsol, corrected for its size, and set against HSE06's band edges", "program": "VASP 6.6.1, with our DFT code for the band edges and the permittivity, and pydefect 0.10.1 for the correction", "known_error": "This sort of defect wasn't checked systematically, but donors' levels deeper than 0.1 eV were 0.4 eV from measured ones on average, and anion vacancies' 0.6 eV; formation energies were 0.5 eV off for Schottky and Frenkel pairs, nearly all in halides, and a like calculation of neutral oxygen vacancies was 0.8 eV off; those tests had no host whose gap r²SCAN closes."}, "notes": ["Only the nearest neighbours are listed, so longer bonds may be left out."], "caution": "Some of these results are doubtful; see the notes after them.", "values": {"host_band_gap_eV": 0.4, "stable_charges": [0, -1, -3], "further_charges_may_be_stable": true, "transition_levels": [{"charges": "0/-1", "above_valence_band_eV": null, "below_conduction_band_eV": null}, {"charges": "-1/-3", "above_valence_band_eV": 0.1, "below_conduction_band_eV": 0.29}], "formation_energy_with_fermi_level_at_valence_band_top_eV": {"+1": 2.21, "0": null, "-1": 2.21, "-2": 2.32, "-3": 2.42}, "formation_energy_with_fermi_level_in_mid_gap_eV": 1.82, "growth_for_these_energies": {"favours_the_defect": "most", "chemical_potentials_from_elements_at_0_K_eV": {"In": 0.0, "Se": -1.31}, "in_equilibrium_with": ["the phases into which the crystal would decompose, in its place", "elemental In", "solid InSe from the Materials Project"]}}, "structure": {"cell": {"a": 3.869, "c": 23.192}, "sites": [["Sc", "3a", 0, 0, 0], ["In", "3a", 0, 0, 0.168], ["Se", "3a", 0, 0, 0.3999], ["Se", "3a", 0, 0, 0.6007]], "relaxed_in": "r²SCAN+rVV10", "starting_structure": "a calculated one from the Alexandria database"}, "ground_state": {"method": "r²SCAN+rVV10", "program": "our DFT code", "energy_above_hull_meV_per_atom": 46, "magnetic_order": "none"}, "notes_on_the_results": {"notes": ["Charges from +3 to −3 were calculated, in a supercell of 48 atoms whose images lie 11.2 Å apart. There, at one mean-value k-point, away from Γ, VASP relaxed 25 defect structures with PBEsol, and then, with r²SCAN+rVV10, the best at each charge that the defect held. A relaxation stops, often at its first step in the second functional, once it is predicted to gain under 4 meV more in the first or 8 meV in the second, and that gain is counted. One that runs out of steps may have up to 50 meV left. The size correction (after Kumagai and Oba) uses a static permittivity of 31 to 83 by axis. That permittivity may not be converged. Of two sites it is on the one that is lowest at a charge of −3, by 0.03 eV in PBEsol. Its other charges were started only there, and on another site its levels may differ.", "Aligned by the mean electrostatic potential, HSE06's valence-band top lies 0.08 eV below r²SCAN+rVV10's, and its conduction-band bottom 0.24 eV above r²SCAN+rVV10's, whose gap is 0.08 eV with the supercell's settings. Unless it is said below, a deep level stays put while those edges move, so its depth changes by that edge's shift.", "The level (0/−1) isn't settled: at a charge of 0, its hole might trap itself in so polar a crystal, and no distortion that would trap it was calculated. The level (−1/−3) takes more than one electron at once, but there the charge −2 lies 0.01 eV higher, so near that a negative U isn't shown. It isn't known whether the defect can turn positive.", "At a charge of −3, it has 3 In at 2.93 Å and 3 Sc at 3.06 to 3.11 Å, where Se had 3 Sc at 2.71 Å and 3 In at 3.21 Å, and lies 0.7 Å off the site. At a charge of −1, it has 3 In at 2.90 to 3.00 Å and 3 Sc at 3.20 to 3.33 Å, where Se had 3 Sc at 2.71 Å and 3 In at 3.21 Å, and lies 0.8 Å off the site.", "At a charge of +1 it or the atoms near it can rearrange, but the best such structure that was found misses being stable by 0.00 eV where it comes nearest: it has 3 In at 2.98 to 3.03 Å and 3 Sc at 3.29 to 3.46 Å, where Se had 3 Sc at 2.71 Å and 3 In at 3.21 Å, and lies 0.8 Å off the site.", "These energies put the crystal 46 meV per atom above its competing phases of other formulas, so it is taken as level with them, which narrows the chemical potentials' range or fixes them.", "That near the conduction-band bottom, and at so high a charge, (−1/−3) may not lie in the gap at all, given the error of the correction for the cell's size. Not every starting structure settled in the search for a distortion that traps a hole at a charge of −3, so a lower state at a charge of −2 may have been missed.", "These further numbers aren't settled. By r²SCAN+rVV10's own states, at +3, +2, +1, 0, −1, −2 and −3, (0/−1) lies 0.12 eV inside the valence band.", "These numbers aren't settled, and are only for information. With the Fermi level at the valence-band top, the formation energy came out at 2.21 eV or less at a charge of 0. A bound isn't a run's energy, but that of the next charge with a weakly bound carrier added.", "With the Fermi level at the valence-band top, the formation energy is 2.41 eV at a charge of +3 and 2.30 eV at +2. By these runs those charges are never stable, and in a larger cell the defect may not keep them.", "The remaining notes are on the crystal's structure and ground state.", "Another structure of this formula, one built by analogy with a form of TlScSe₂, in space group R-3m, lies 10 meV per atom below the crystal.", "In r²SCAN+rVV10, a gap as narrow as this crystal's is often half the real one, or less."]}, "run_times": {"this_property": ["Our DFT code, r²SCAN single point, 3 runs (4 atoms): from 7 s (100 k-points) to 36 s (2,646 k-points) on 4 vCPUs (AMD EPYC), summing to 52 s.", "Our DFT code, r²SCAN single point with band energies, 3 runs (4 atoms, 256 k-points): from 11 s (bands at 19 k-points) to 20 s (bands at 151 k-points) on 4 vCPUs (AMD EPYC), summing to 43 s.", "Our DFT code, HSE06 single point with band energies (4 atoms, 196 k-points, bands at 2 k-points): 53 s on 16 vCPUs (AMD EPYC).", "Our DFT code, r²SCAN single point with band energies (4 atoms, 256 k-points, bands at 4 k-points): 7 s on 4 vCPUs (AMD EPYC).", "Our DFT code, r²SCAN DFPT Γ-point phonons, permittivity and Born charges with their ground state (4 atoms, 256 k-points, 500-point k-mesh for the density and further k-points of its own for the field's response): 35 s on 16 vCPUs (AMD EPYC).", "Our DFT code, r²SCAN DFPT Γ-point phonons with their ground state (4 atoms, 1,323 k-points): 27 s on 16 vCPUs (AMD EPYC).", "pydefect, finite-size charge corrections, 29 runs: 2 to 4 s each on 4 vCPUs, summing to 65 s.", "Its runs, timed or not, include those on the perfect crystal, and any on an element, but not those behind its hull of competing phases."]}}